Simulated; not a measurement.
{"subject": "Segregation of B as an interstitial to the (103)[010] symmetric tilt boundary of WSi2 (C11b)", "series": ["Guests as interstitials at the (103)[010] symmetric tilt boundary of WSi2 (C11b), in which the guest changes", "B as an interstitial at the grain boundaries of WSi2 (C11b), in which the boundary changes"], "method": "Plane-wave PAW r²SCAN, at a cutoff of 330 eV, with no spin–orbit coupling, zero-point energy or entropy. The periodic cell has 210 sites and one guest for every 1.00 nm² of the boundary, 10.1 Å from its images. Its size is fixed, and its second boundary, whose atoms are held, is 14.2 Å away. The learned potential PET-MAD proposed forms at the boundary from 66 starts. r²SCAN relaxed 5 of those forms, mostly the likeliest to be lowest. The perfect crystal, in a cell of 81 sites, was searched likewise. Throughout, the perfect crystal included, the guest is an added atom. It may prefer another sort of site, which isn't compared here. A guest beside a vacancy wasn't tried, and a large one may lie lower there. Relaxations ran to 0.015 eV/Å, looser than the program's default, on 4 k-points with a Gaussian smearing of 0.25 eV. Each energy is a single point on 19 k-points, at a smearing of 0.15 eV, with a search for lower electronic states, extrapolated to no smearing. In those the program solves a few k-points and interpolates to the rest, which isn't its default, and the search's trials take a coarser mesh. The other cells' meshes are about as dense. The other methods are such single points on r²SCAN's lowest structures, scaled to their own volume of WSi2: PBEsol (330 eV, lengths × 0.9988) and RPBE (330 eV, lengths × 1.011). Neighbours are an element's atoms up to 1.25 times as far as its nearest. A segregation energy is a form's energy less that of the guest's lowest form in the perfect crystal, so a negative one means that the boundary binds it. The perfect crystal's lowest form was also relaxed in r²SCAN in a cell of 432 sites. That changes its lowest energy by -0.40 eV in r²SCAN, -0.30 eV in PBEsol and -0.27 eV in RPBE, and the segregation energies count from there. Whether the guest would dissolve or precipitate isn't tested.", "known_errors": "In our tests on 6 cases in conducting compounds, twice the area moved the lowest segregation energy by 0.03 eV on average (3% of the mean size, and at most 0.05 eV), and the change in the work of separation by 0.02 eV on average (2% of the mean size, and at most 0.03 eV). Harder searches on other potentials found a form over 0.05 eV lower, in the bulk or at the boundary, in 1 of 20 random cases, and on the faces in 1 of 20. The wider cells were of NiAl, RuAl and TiN, the searches were in those, ZrN and TaN, and neither had a silicide or an antisite. An added guest in a conducting compound has many forms. In MoSi2 and WSi2 a defect's energy can converge slowly with the cell's size. So a weak binding's sign may differ at a lower coverage. ", "lab_check": "Too few measurements could be compared to pass or fail our segregation energies in conducting compounds. Against the only one, a loosely measured free energy in NiAl, r²SCAN bound the guest too strongly, by 438% of the measured size.", "clean_boundary": {"method": "r²SCAN", "crystal": "C11b", "disorientation_deg": 78.16, "energy_J_m2": 0.89, "excess_volume_A": 0.03, "work_of_separation_J_m2": 4.23, "roomiest_hole_radius_A": 1.75, "roomiest_hole_radius_in_the_bulk_A": 1.74, "repeat_in_coincidence_cells": 1, "found_by": "A search of 1,704 trials on interatomic potentials, ranked by the learned PET-MAD, varied the grains' slide, the boundary's number of atoms and its repeat, at the crystal's composition. r²SCAN relaxed the lowest candidates, and this is the lowest of those that ended soundly, or the simplest that ties with it."}, "in_the_perfect_crystal": [{"form": "interstitial", "r²SCAN": {"nearest_site_of_the_clean_cell_A": 1.74, "guest_to_neighbours_A": {"Si": [1.99, 1.99, 1.99, 1.99], "W": [2.49, 2.49, 2.49, 2.49]}, "guest_Voronoi_volume_A3": 8.9, "largest_move_of_the_host_A": 0.26, "guest_Bader_charge_e": -2.38}}], "at_the_boundary": [{"form": "interstitial, on the plane", "such_places_per_nm2": 5.02, "r²SCAN": {"nearest_site_of_the_clean_cell_A": 1.64, "guest_to_neighbours_A": {"Si": [1.92, 1.92, 1.96], "W": [2.19, 2.19, 2.3]}, "guest_Voronoi_volume_A3": 8.9, "largest_move_of_the_host_A": 0.29, "guest_Bader_charge_e": -2.41, "segregation_energy_eV": -1.44}}, {"form": "interstitial, 0.8 Å from the plane", "such_places_per_nm2": 10.05, "r²SCAN": {"nearest_site_of_the_clean_cell_A": 1.46, "guest_to_neighbours_A": {"Si": [1.88, 1.96, 2.01, 2.01], "W": [2.36, 2.36, 2.58]}, "guest_Voronoi_volume_A3": 8.8, "largest_move_of_the_host_A": 0.42, "guest_Bader_charge_e": -2.53, "segregation_energy_eV": -1.13}}, {"form": "interstitial, 2.6 Å from the plane", "such_places_per_nm2": 10.05, "r²SCAN": {"nearest_site_of_the_clean_cell_A": 1.71, "guest_to_neighbours_A": {"Si": [2.0, 2.0, 2.0, 2.0], "W": [2.45, 2.45, 2.52, 2.52]}, "guest_Voronoi_volume_A3": 8.9, "largest_move_of_the_host_A": 0.3, "guest_Bader_charge_e": -2.32, "segregation_energy_eV": -0.18}}, {"form": "interstitial, 3.5 Å from the plane", "such_places_per_nm2": 10.05, "r²SCAN": {"nearest_site_of_the_clean_cell_A": 1.73, "guest_to_neighbours_A": {"Si": [1.99, 1.99, 1.99, 2.0], "W": [2.45, 2.45, 2.47, 2.49]}, "guest_Voronoi_volume_A3": 8.8, "largest_move_of_the_host_A": 0.26, "guest_Bader_charge_e": -2.34, "segregation_energy_eV": -0.15}}, {"form": "interstitial, 1.6 Å from the plane", "such_places_per_nm2": 10.05, "r²SCAN": {"nearest_site_of_the_clean_cell_A": 1.71, "guest_to_neighbours_A": {"Si": [1.98, 1.98, 2.0, 2.01], "W": [2.43, 2.46, 2.53, 2.53]}, "guest_Voronoi_volume_A3": 8.9, "largest_move_of_the_host_A": 0.27, "guest_Bader_charge_e": -2.3, "segregation_energy_eV": -0.08}}], "lowest_form": {"segregation_energy_eV": {"r²SCAN": -1.44, "PBEsol": -1.49, "RPBE": -1.61}, "agreement": "The methods agree on the sign. In r²SCAN, PBEsol and RPBE the boundary binds the guest. They span 0.17 eV, or 11% of the largest."}, "cohesion": {"method": "The cell is parted at the weakest cut that was found for the clean boundary (others may be as weak) by 13 Å of vacuum, with a dipole correction, and relaxed. The change in the work of separation is the guest's energy on the faces less that in its lowest form at the boundary (Rice and Wang's measure), so a positive one strengthens it and a negative one embrittles it. This is ideal brittle parting, with no plasticity, and it matters only as far as the guest gathers there. r²SCAN relaxed 3 of the potential's forms on the faces.", "lab_check": "Too few measurements could be compared to pass or fail our changes to cohesion in conducting compounds. r²SCAN had the right sign for 0 of 2 guests that mechanical tests find to strengthen NiAl's boundaries, or for 2 of 2 with the guest left where the cut finds it. No other compound was checked.", "with_the_guest_in_its_lowest_form_on_or_just_under_either_face": {"form": "added, 0.3 Å beyond the outermost plane of a face that ends in Si and W", "r²SCAN": {"guest_to_neighbours_A": {"Si": [1.95, 1.98, 1.98], "W": [2.32, 2.34]}, "largest_move_of_the_host_A": 0.43, "guest_Bader_charge_e": -2.14, "change_in_work_function_eV": 0.03, "segregation_energy_eV": -3.18}, "change_in_work_of_separation_eV_per_guest": {"r²SCAN": -1.74, "PBEsol": -1.56, "RPBE": -1.48}, "at_this_coverage": {"r²SCAN": {"J_m2": -0.28, "percent_of_the_clean_work": -6.6}}, "agreement": "The methods agree on the sign. In r²SCAN, PBEsol and RPBE it lowers the work of separation of the boundary. They span 0.26 eV, or 15% of the largest."}, "with_the_guest_left_where_that_cut_finds_it": "the same form"}, "structure": {"about": "The lowest form at the boundary, relaxed in r²SCAN, in Å, from the guest outwards. The boundary is normal to z.", "cell": [[8.029, -6.199, 0.0], [8.029, 6.199, 0.0], [0.0, 0.0, 28.349]], "atoms": "B 0.00 0.00 0.00; Si 1.89 -0.30 0.00; Si -1.89 -0.30 0.00; Si 0.00 1.96 0.00; W 0.00 0.18 2.18; W 0.00 0.18 -2.18; W 0.00 -2.30 0.00; Si 1.62 -1.90 -2.07; Si -1.62 -1.90 -2.07; Si 1.62 -1.90 2.07; Si -1.62 -1.90 2.07; Si 1.61 2.21 2.07; Si 1.61 2.21 -2.07; Si -1.61 2.21 -2.07; Si -1.61 2.21 2.07; Si 3.22 1.81 0.00; Si -3.22 1.81 0.00; W -3.22 0.16 2.08; W -3.22 0.16 -2.08; W 3.22 0.16 2.08; W 3.22 0.16 -2.08; W 3.23 -2.35 0.00; W -3.23 -2.35 0.00; W -1.61 3.86 0.00; W 1.61 3.87 0.00; Si 0.00 -1.50 -4.12; Si 0.00 -1.50 4.12; Si -1.62 0.57 -4.10; Si 1.62 0.57 4.10; Si 1.62 0.57 -4.10; Si -1.62 0.57 4.10; Si 0.00 -3.99 -2.03; Si 0.00 -3.99 2.03; Si 1.60 -4.38 0.00; Si -1.60 -4.38 0.00; Si 0.00 4.31 -2.05; Si 0.00 4.31 2.05; Si 4.84 -0.29 0.00; Si -4.84 -0.29 0.00; W 0.00 2.64 4.09; W 0.00 2.64 -4.09; Si 3.22 -1.50 -4.09; Si -3.22 -1.50 -4.09; Si 3.22 -1.50 4.09; Si -3.22 -1.50 4.09; Si -4.82 -1.91 -2.05; Si 4.82 -1.91 2.05; Si 4.82 -1.91 -2.05; Si -4.82 -1.91 2.05; W 1.60 -3.55 -4.07; W -1.60 -3.55 4.07; W 1.60 -3.55 4.07; W -1.60 -3.55 -4.07; Si 4.82 2.21 2.05; Si 4.82 2.21 -2.04; Si -4.82 2.21 -2.04; Si -4.82 2.21 2.05; W -3.22 2.64 -4.07; W -3.22 2.64 4.07; W 3.22 2.64 -4.07; W 3.22 2.64 4.07; Si 0.00 5.91 0.00; Si 0.00 0.99 -6.11; Si 0.00 0.99 6.11; Si 4.83 0.58 -4.08; Si -4.83 0.58 -4.08; Si 4.83 0.58 4.08; Si -4.83 0.58 4.08; W -1.61 -1.07 -6.11; W -1.61 -1.07 6.11; W 1.62 -1.07 -6.11; W 1.62 -1.07 6.11; Si 1.60 4.70 4.09; Si 1.60 4.70 -4.09; Si -1.60 4.70 -4.09; Si -1.60 4.70 4.09; W -6.42 0.16 2.07; W -6.42 0.16 -2.07; W 6.42 0.16 -2.07; W 6.42 0.16 2.07; Si 0.00 -3.13 -6.09; Si 0.00 -3.13 6.09; Si 0.00 -5.62 -4.07; Si 0.00 -5.62 4.07; Si -3.22 0.99 -6.11; Si 3.22 0.99 -6.11; Si -3.22 0.99 6.11; Si 3.22 0.99 6.11; Si 1.61 3.07 6.09; Si -1.61 3.07 -6.09; Si -1.61 3.07 6.09; Si 1.61 3.07 -6.09; Si -3.21 -3.13 -6.09; Si -3.21 -3.13 6.09; Si 3.21 -3.13 -6.09; Si 3.21 -3.13 6.09; W -4.82 -1.07 -6.10; W -4.82 -1.07 6.10; W 4.82 -1.07 6.10; W 4.82 -1.07 -6.10; W 0.00 5.13 -6.10; W 0.00 5.13 6.10; Si 0.00 -0.63 8.11; Si 0.00 -0.63 -8.11; W -1.61 1.42 -8.12; W -1.61 1.42 8.12; W 1.61 1.42 -8.12; W 1.61 1.42 8.12; Si 1.61 -2.71 8.13; Si -1.61 -2.71 -8.13; Si -1.61 -2.71 8.13; Si 1.61 -2.71 -8.13; Si -3.21 -0.63 8.11; Si -3.21 -0.64 -8.11; Si 3.22 -0.63 8.11; Si 3.22 -0.63 -8.11; Si 0.00 3.48 -8.13; Si 0.00 3.49 8.13; Si -6.43 0.99 -6.11; Si 6.43 0.99 -6.11; Si -6.43 0.99 6.11; Si 6.43 0.99 6.11; Si 3.21 3.48 -8.13; Si -3.21 3.48 -8.13; Si -3.21 3.48 8.13; Si 3.21 3.48 8.13; W 0.00 -4.77 8.12; W 0.00 -4.77 -8.12; W -4.82 1.42 -8.12; W -4.82 1.42 8.12; W 4.82 1.42 8.12; W 4.82 1.42 -8.12; Si 1.61 -0.23 10.14; Si -1.61 -0.23 10.14; Si -1.61 -0.23 -10.14; Si 1.61 -0.23 -10.14; Si 0.00 1.86 10.12; Si 0.00 1.86 -10.12; Si -6.42 -0.63 8.11; Si -6.42 -0.64 -8.11; Si 6.42 -0.63 8.11; Si 6.42 -0.64 -8.11; W 0.00 -2.28 -10.14; W 0.00 -2.28 10.14; Si -3.21 1.86 -10.13; Si -3.21 1.86 10.13; Si 3.21 1.86 -10.13; Si 3.21 1.86 10.13; W -3.21 -2.28 -10.14; W -3.21 -2.28 10.14; W 3.21 -2.28 -10.14; W 3.21 -2.28 10.14; W -1.61 3.92 -10.13; W 1.61 3.92 -10.13; W -1.61 3.92 10.13; W 1.61 3.92 10.13; Si -1.60 -4.34 10.13; Si 1.61 -4.34 10.13; Si -1.60 -4.34 -10.13; Si 1.61 -4.34 -10.13; Si -4.82 -0.23 10.14; Si -4.82 -0.23 -10.14; Si 4.82 -0.23 10.14; Si 4.82 -0.23 -10.14; Si 0.00 5.97 -10.14; Si 0.00 5.97 10.14; W 0.00 0.20 12.14; W 0.00 0.20 -12.14; Si -1.61 -1.85 12.16; Si 1.61 -1.85 12.16; Si -1.61 -1.85 -12.16; Si 1.61 -1.85 -12.16; Si -1.61 2.26 12.15; Si 1.61 2.26 12.15; Si -1.61 2.26 -12.15; Si 1.61 2.26 -12.15; W 3.21 0.20 -12.14; W -3.21 0.20 12.14; W 3.21 0.20 12.14; W -3.21 0.20 -12.14; Si 0.00 -3.94 12.15; Si 0.00 -3.94 -12.15; Si 0.00 4.34 -12.16; Si 0.00 4.34 12.16; Si -4.82 -1.85 12.16; Si -4.82 -1.85 -12.16; Si 4.82 -1.85 12.16; Si 4.82 -1.85 -12.16; Si -4.82 2.26 12.15; Si 4.82 2.26 12.15; Si -4.82 2.26 -12.15; Si 4.82 2.26 -12.15; W 6.42 0.20 12.14; W 6.42 0.20 -12.14; W -6.42 0.20 -12.14; W -6.42 0.20 12.14; Si 0.00 -1.47 14.17; Si -1.61 0.67 14.17; Si 1.61 0.67 14.17; W 0.00 2.69 14.17; Si -3.21 -1.47 14.17; Si 3.21 -1.47 14.17; W -1.61 -3.51 14.17; W 1.61 -3.51 14.17; W -3.21 2.69 14.17; W 3.21 2.69 14.17; Si -4.82 0.67 14.17; Si 4.82 0.67 14.17; Si -1.61 4.73 14.17; Si 1.61 4.73 14.17; Si 0.00 -5.53 14.17"}, "run_times": ["relaxations with the learned potential PET-MAD, which propose the guest's sites, 3 runs (81 to 210 atoms): 131 to 421 s each on 16 vCPUs (AMD EPYC).", "r²SCAN relaxation, 15 runs (81 to 211 atoms): 47 to 504 s each on 8 vCPUs (AMD EPYC, Intel Xeon).", "r²SCAN single point, with a search for lower electronic states, in the DFT code, 4 runs (81 to 82 atoms): 194 to 256 s each on 8 vCPUs (AMD EPYC).", "PBEsol stresses of the perfect crystal, for its lattice, in the DFT code (3 atoms): 22 s on 16 vCPUs (AMD EPYC).", "PBEsol single point, with a search for lower electronic states, in the DFT code, 4 runs (81 to 82 atoms): 87 to 320 s each on 8 vCPUs (AMD EPYC, Intel Xeon).", "RPBE stresses of the perfect crystal, for its lattice, in the DFT code (3 atoms): 25 s on 16 vCPUs (AMD EPYC).", "RPBE single point, with a search for lower electronic states, in the DFT code, 4 runs (81 to 82 atoms): 109 to 340 s each on 8 vCPUs (AMD EPYC, Intel Xeon).", "r²SCAN single point, with a search for lower electronic states, in the DFT code, 6 runs (210 to 211 atoms): 594 to 1,017 s each on 16 vCPUs (AMD EPYC, Intel Xeon).", "PBEsol single point, with a search for lower electronic states, in the DFT code, 4 runs (210 to 211 atoms): 18 to 28 s each on one H200.", "RPBE single point, with a search for lower electronic states, in the DFT code, 4 runs (210 to 211 atoms): 19 to 38 s each on one H200.", "r²SCAN single point, with a search for lower electronic states, in the DFT code, 2 runs (210 to 211 atoms): 43 to 44 s each on one H200.", "r²SCAN relaxation (433 atoms): 16 s on one H100.", "r²SCAN single point, with a search for lower electronic states, in the DFT code, 2 runs (432 to 433 atoms): 51 to 52 s each on one H100.", "PBEsol single point, with a search for lower electronic states, in the DFT code, 2 runs (432 to 433 atoms): 20 to 29 s each on one H100.", "RPBE single point, with a search for lower electronic states, in the DFT code, 2 runs (432 to 433 atoms): 22 to 31 s each on one H100."]}